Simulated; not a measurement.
{"material": "amorphous SiO₂/largely crystalline HfO₂ with an oxide layer of Po, at 3.6×10¹⁴ cations/cm²", "family": "thinner and thicker dipole layers between amorphous silica and largely crystalline hafnia", "design": {"dopant": "Po", "codopant": null, "share": 50, "cations": 4}, "added_cations_1e14_per_cm2": {"Po": 3.63}, "method": "Learned potentials made this structure. NEP89 quenched the two films, and PET-MAD relaxed them, and then, with every mass set to 25 u, melted the middle of the stack at 5000 K, held it at 3200 K for 4.5 ps, cooled it to 1400 K in 9 ps and then to 100 K, and relaxed it. r²SCAN at 500 eV (PAW, Γ point, dipole correction) then relaxed it for up to 12 steps, towards 0.12 eV/Å. Atoms tagged 0 stayed where the potentials put them, and those tagged 2 moved as one body. The undoped stacks' and crystalline oxides' values were calculated beforehand in the DFT code, with the same PAW files. A threshold shift is the vacuum step of a blank, which is the same stack with a layer of HfO₂, less this stack's. The blank's layer has as many cations as this one. What HSE06 adds to the blank is taken from a blank with eight. No cell was tested for whether bonds still join the silica to the hafnia.", "check_against_measurements": "At this dose the method failed its check. With La, Al and Y, mean shifts from the blank were 0.165 V off, where predicting no shift gives 0.166, though the three came out in the measured order. From the stack with no layer, which wasn't the check's zero, they were 0.05 V off. The measured values were interpolated or scaled from other doses, and the other elements and quantities are unchecked at this one. No measured shift was compared for Po.", "limits": "There is no silicon channel, gate metal or fixed charge, and the layer was put at the interface by hand. The potentials have no explicit long-range electrostatics. PET-MAD's energies favour large dipoles more than r²SCAN's do, so it probably exaggerates differences between layers. The slab's free faces can set its gap. The melt's height is fixed by an assumed volume for each oxide, which the added thickness mostly repeats.", "note": "This is one small glass. Its step scatters from glass to glass by 0.6 to 1.2 V, depending on the layer, so only the mean of many is a prediction. A state's shares are as the DFT code divides it among the atoms, and another division would give other shares.", "zero_of_the_shifts": "The blank only adds HfO₂ to HfO₂, which should shift nothing, yet its vacuum step lies 0.21 ± 0.05 V from that of the stack with no layer, for an unknown cause. So the zero of these shifts is unsure by about that much, and those from the blank were mostly more negative than the measured ones.", "threshold_shift_of_all_cells_V": {"mean": -0.795, "standard_error": 0.072, "cells": 125, "mean_from_the_stack_with_no_layer": -0.567}, "r2SCAN": {"vacuum_step_hafnia_less_silica_eV": -0.513, "slab_gap_eV": 3.306, "highest_filled_state_shares": {"O": 0.95, "Si": 0.0, "Hf": 0.04, "Po": 0.0}, "lowest_empty_state_shares": {"O": 0.45, "Si": 0.0, "Hf": 0.2, "Po": 0.36}, "threshold_shift_V": -0.735, "largest_force_left_eV_per_angstrom": 0.085, "dopants": {"Po": {"effective_coordination_number": 4.05, "oxygen_bond_angstrom": 2.102, "share_of_its_oxygens_on_Si": 0.19, "share_of_its_oxygens_on_Hf": 0.88}}, "Si_O_Si_bridges": 44, "oxygens_on_one_Si": 8, "O_O_bonds": 0}, "structure_from_the_learned_potentials": {"cell_angstrom": [10.5, 10.5, 28.0], "elements": "O O O O O O O O O O Si O O Si O Si O Si Si Si O O Si O Si Si O O O O O O O O O Si Si Si Si O O O O Si Si Si Si O O O O O O Si O Si Si Si O Si Si O O O Si O O O O O O O Hf O O Hf O O O Hf Hf O Hf O Hf Hf Hf Hf O Hf O O Hf O O O Hf Hf Hf O O O O O O O O O O O O Hf Hf O Hf Hf O O O Hf O O Hf O O O O O Hf O O O O O O Hf O O Hf O O O O Hf Po Po O O O Po Po O O O O O", "tags": "000000101001100110010111001110000001011111110011010100101011101010111111111211222211112211212122112222211112221211221211111121212122122122112222111111111111", "positions_angstrom": [[5.554, 1.892, 6.152], [6.562, 4.452, 5.644], [10.26, 9.547, 7.589], [0.335, 1.472, 8.708], [4.855, 10.169, 7.516], [3.696, 0.195, 5.176], [8.03, 6.815, 11.712], [0.95, 10.071, 5.262], [0.414, 2.91, 13.8], [6.982, 8.707, 7.617], [5.445, 3.518, 6.446], [5.81, 4.259, 14.793], [8.234, 1.066, 14.259], [2.313, 3.588, 6.08], [0.058, 5.784, 7.855], [3.478, 7.39, 9.58], [10.23, 8.234, 11.985], [0.138, 5.9, 6.24], [1.889, 1.726, 8.312], [5.122, 5.579, 14.065], [4.656, 7.613, 8.422], [10.272, 6.294, 10.332], [0.908, 3.246, 12.293], [8.106, 3.761, 9.454], [2.177, 0.62, 5.636], [10.296, 10.442, 8.918], [7.62, 9.896, 12.038], [1.936, 2.01, 11.855], [8.029, 1.846, 11.281], [8.821, 9.131, 5.559], [3.919, 3.954, 5.988], [5.776, 3.847, 8.036], [0.394, 7.495, 5.891], [2.238, 0.575, 7.244], [6.264, 9.827, 5.376], [4.669, 9.659, 11.124], [7.304, 8.705, 6.004], [3.291, 1.922, 10.946], [0.88, 5.996, 9.206], [1.853, 9.534, 12.609], [8.873, 10.477, 9.696], [6.36, 5.582, 10.076], [3.478, 8.696, 10.543], [2.879, 4.718, 10.838], [7.601, 5.665, 6.086], [6.919, 4.729, 8.84], [8.606, 0.352, 11.265], [8.767, 6.723, 15.342], [7.612, 5.646, 7.708], [3.673, 6.117, 10.62], [9.173, 5.46, 5.64], [10.166, 3.356, 11.238], [2.057, 3.175, 7.627], [10.387, 9.056, 6.047], [0.795, 9.757, 10.044], [5.102, 0.3, 6.032], [6.934, 5.632, 11.601], [5.566, 8.991, 8.382], [1.999, 7.174, 8.948], [0.584, 9.58, 11.657], [8.564, 3.317, 10.951], [7.103, 7.134, 5.549], [5.644, 5.716, 12.539], [1.957, 2.213, 5.213], [9.661, 6.741, 11.778], [1.336, 4.87, 5.73], [5.754, 9.551, 9.896], [1.045, 10.071, 17.743], [3.895, 3.442, 10.881], [1.771, 4.706, 9.65], [2.941, 1.509, 9.458], [6.998, 9.189, 15.251], [6.669, 0.925, 18.531], [1.672, 0.336, 15.239], [3.54, 5.725, 14.162], [1.374, 7.285, 21.292], [8.54, 10.252, 17.755], [6.478, 2.123, 16.782], [8.374, 5.919, 22.768], [10.124, 4.62, 22.397], [4.876, 2.035, 21.295], [4.876, 5.916, 22.764], [10.053, 6.166, 18.392], [8.293, 1.911, 19.179], [7.078, 2.562, 14.946], [1.401, 8.787, 16.243], [6.622, 9.868, 22.394], [6.627, 4.623, 22.395], [5.73, 9.804, 17.892], [8.638, 8.639, 16.411], [6.622, 8.396, 21.002], [9.915, 1.811, 16.349], [1.373, 2.034, 21.296], [1.299, 6.802, 19.236], [1.373, 8.725, 22.817], [8.372, 0.666, 22.771], [6.508, 10.274, 13.625], [10.253, 1.006, 14.63], [10.122, 9.87, 22.395], [3.125, 3.145, 21.01], [10.124, 3.146, 21.009], [8.371, 8.725, 22.814], [4.877, 3.476, 22.821], [2.852, 7.748, 17.244], [6.952, 7.43, 17.13], [5.058, 2.104, 19.029], [5.768, 4.946, 17.431], [4.87, 0.666, 22.767], [10.124, 8.395, 21.005], [3.124, 8.397, 21.005], [1.01, 7.054, 14.87], [8.373, 7.284, 21.29], [4.613, 3.275, 17.456], [5.78, 1.662, 13.712], [4.873, 7.284, 21.29], [3.125, 4.62, 22.397], [3.068, 8.612, 14.827], [1.375, 5.915, 22.765], [8.438, 7.221, 19.247], [6.76, 6.205, 18.782], [10.143, 5.748, 12.94], [3.168, 4.435, 18.072], [3.095, 6.3, 18.61], [8.432, 4.126, 15.074], [8.375, 3.477, 22.821], [10.275, 7.799, 17.245], [10.121, 5.867, 20.809], [9.994, 9.55, 15.252], [8.374, 2.033, 21.296], [5.884, 6.719, 14.921], [1.373, 3.474, 22.824], [3.116, 0.618, 20.81], [0.288, 5.152, 16.833], [3.124, 5.869, 20.81], [10.12, 0.618, 20.811], [10.164, 5.354, 14.959], [4.874, 8.724, 22.818], [6.621, 0.618, 20.81], [7.219, 5.539, 15.977], [4.267, 0.736, 11.409], [1.371, 0.665, 22.769], [6.626, 5.868, 20.807], [6.627, 3.147, 21.007], [3.122, 9.871, 22.395], [5.161, 8.595, 16.354], [10.16, 0.991, 18.233], [8.251, 5.182, 17.789], [4.853, 10.427, 15.255], [4.901, 7.019, 19.162], [2.394, 7.418, 13.406], [3.421, 1.127, 14.463], [5.127, 9.187, 12.583], [7.732, 4.263, 11.973], [10.066, 0.327, 12.11], [3.612, 2.434, 15.958], [1.934, 4.544, 12.172]]}, "structure_after_r2SCAN": {"cell_angstrom": [10.5, 10.5, 28.0], "elements": "O O O O O O O O O O Si O O Si O Si O Si Si Si O O Si O Si Si O O O O O O O O O Si Si Si Si O O O O Si Si Si Si O O O O O O Si O Si Si Si O Si Si O O O Si O O O O O O O Hf O O Hf O O O Hf Hf O Hf O Hf Hf Hf Hf O Hf O O Hf O O O Hf Hf Hf O O O O O O O O O O O O Hf Hf O Hf Hf O O O Hf O O Hf O O O O O Hf O O O O O O Hf O O Hf O O O O Hf Po Po O O O Po Po O O O O O", "tags": "000000101001100110010111001110000001011111110011010100101011101010111111111211222211112211212122112222211112221211221211111121212122122122112222111111111111", "positions_angstrom": [[5.554, 1.892, 6.152], [6.562, 4.452, 5.644], [10.26, 9.547, 7.589], [0.335, 1.472, 8.708], [4.855, 10.169, 7.516], [3.696, 0.195, 5.176], [8.124, 6.887, 11.626], [0.95, 10.071, 5.262], [0.51, 2.984, 13.746], [6.982, 8.707, 7.617], [5.445, 3.518, 6.446], [5.815, 4.587, 14.872], [8.244, 1.409, 14.217], [2.313, 3.588, 6.08], [0.058, 5.784, 7.855], [3.487, 7.46, 9.594], [10.309, 8.332, 12.021], [0.138, 5.9, 6.24], [1.889, 1.726, 8.312], [5.159, 5.896, 14.08], [4.656, 7.613, 8.422], [10.382, 6.368, 10.362], [0.953, 3.335, 12.243], [8.133, 3.811, 9.451], [2.177, 0.62, 5.636], [10.296, 10.442, 8.918], [7.608, 10.044, 12.104], [1.974, 2.102, 11.785], [8.034, 1.92, 11.231], [8.821, 9.131, 5.559], [3.919, 3.954, 5.988], [5.776, 3.847, 8.036], [0.394, 7.495, 5.891], [2.238, 0.575, 7.244], [6.264, 9.827, 5.376], [4.716, 9.742, 11.135], [7.304, 8.705, 6.004], [3.339, 1.998, 10.897], [0.919, 6.051, 9.181], [1.881, 9.745, 12.594], [8.87, 10.478, 9.7], [6.372, 5.597, 10.082], [3.513, 8.767, 10.567], [2.911, 4.794, 10.805], [7.601, 5.665, 6.086], [6.919, 4.729, 8.84], [8.604, 0.423, 11.252], [8.76, 7.123, 15.399], [7.612, 5.646, 7.708], [3.686, 6.203, 10.638], [9.173, 5.46, 5.64], [10.184, 3.447, 11.226], [2.057, 3.175, 7.627], [10.387, 9.056, 6.047], [0.813, 9.784, 10.033], [5.102, 0.3, 6.032], [6.997, 5.731, 11.584], [5.566, 8.991, 8.382], [2.018, 7.25, 8.933], [0.605, 9.703, 11.651], [8.584, 3.39, 10.952], [7.103, 7.134, 5.549], [5.772, 5.952, 12.581], [1.957, 2.213, 5.213], [9.747, 6.837, 11.786], [1.336, 4.87, 5.73], [5.783, 9.565, 9.895], [1.051, 10.489, 17.755], [3.931, 3.52, 10.82], [1.831, 4.766, 9.594], [2.964, 1.517, 9.437], [7.023, 9.584, 15.295], [6.714, 1.355, 18.584], [1.722, 0.648, 15.219], [3.574, 5.998, 14.082], [1.452, 7.799, 21.332], [8.541, 10.634, 17.83], [6.521, 2.502, 16.795], [8.451, 6.433, 22.808], [10.202, 5.134, 22.437], [4.954, 2.55, 21.335], [4.954, 6.43, 22.804], [10.12, 6.585, 18.478], [8.357, 2.365, 19.198], [7.13, 2.915, 14.956], [1.423, 9.17, 16.294], [6.7, 10.382, 22.434], [6.704, 5.137, 22.435], [5.709, 10.276, 17.91], [8.624, 9.001, 16.491], [6.7, 8.91, 21.042], [9.886, 2.133, 16.351], [1.451, 2.548, 21.336], [1.378, 7.284, 19.264], [1.45, 9.239, 22.857], [8.45, 1.181, 22.812], [6.488, 10.576, 13.657], [10.252, 1.271, 14.664], [10.2, 10.384, 22.435], [3.202, 3.659, 21.051], [10.202, 3.66, 21.049], [8.448, 9.239, 22.854], [4.955, 3.99, 22.862], [2.982, 8.238, 17.319], [6.938, 7.831, 17.167], [5.129, 2.584, 19.075], [5.832, 5.339, 17.513], [4.948, 1.18, 22.807], [10.202, 8.91, 21.045], [3.202, 8.911, 21.045], [1.013, 7.42, 14.89], [8.451, 7.798, 21.33], [4.661, 3.695, 17.49], [5.776, 1.99, 13.774], [4.951, 7.798, 21.33], [3.203, 5.134, 22.437], [3.114, 8.88, 14.876], [1.452, 6.429, 22.805], [8.501, 7.686, 19.27], [6.828, 6.638, 18.836], [10.199, 5.902, 13.007], [3.237, 4.878, 18.117], [3.17, 6.74, 18.689], [8.451, 4.52, 15.134], [8.452, 3.991, 22.862], [10.315, 8.189, 17.287], [10.199, 6.381, 20.85], [10.006, 9.861, 15.312], [8.452, 2.547, 21.337], [5.849, 7.059, 14.969], [1.451, 3.988, 22.865], [3.194, 1.132, 20.85], [0.342, 5.546, 16.921], [3.202, 6.383, 20.851], [10.197, 1.132, 20.852], [10.175, 5.79, 15.067], [4.951, 9.238, 22.858], [6.699, 1.132, 20.851], [7.218, 5.914, 16.031], [4.351, 0.845, 11.373], [1.448, 1.179, 22.809], [6.703, 6.382, 20.847], [6.704, 3.661, 21.048], [3.2, 10.385, 22.435], [5.136, 8.988, 16.45], [10.156, 1.387, 18.254], [8.308, 5.63, 17.832], [4.801, 10.751, 15.242], [4.977, 7.492, 19.187], [2.425, 7.732, 13.455], [3.442, 1.546, 14.529], [5.138, 9.358, 12.634], [7.757, 4.34, 11.985], [10.067, 0.432, 12.06], [3.598, 2.745, 16.084], [1.964, 4.631, 12.129]]}, "run_times": ["melt and quench of 2 cells with the learned potential PET-MAD, 64 runs (156 atoms): 1,996 to 5,693 s each on 4 vCPUs (AMD EPYC, Intel Xeon).", "r²SCAN relaxation, 128 runs (156 atoms): 351 to 2,498 s each on 16 vCPUs (AMD EPYC, Intel Xeon).", "HSE06 single point, 4 runs (156 atoms): 860 to 1,402 s each on 16 vCPUs (AMD EPYC, Intel Xeon)."]}